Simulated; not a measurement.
{"formula": "NiV2O6", "space_group": "P-1", "property": "electronic permittivity and Born charges", "method": {"name": "HSE06 perturbation theory, with the ions held, on the structure from r²SCAN+U (U = 2.4 eV on Ni and 1 eV on V), in its magnetic order", "program": "dft", "known_error": "In our tests of HSE06 on 15 magnetic insulators, beside four in which it gave no value or didn't finish, the electronic permittivity was typically 6% from the measured one, and no crystal's mean error was much over 10%, except in two compounds of Eu, whose values were 20 and 51% too high."}, "notes": ["The indices and the reflectance, at normal incidence, hold well below the gap and above the vibrations, and the polarisability is by Clausius and Mossotti's relation. A single permittivity is a mean over directions, and the single index and the reflectance follow from the mean electronic permittivity. The principal indices are listed lowest first, and the birefringence is their spread.", "Tensors have x along a and y in the plane of a and b, and a Born tensor is that of the atom at its site's listed position, with a row for each direction of the field. An element's sites are numbered in the structure's order.", "The structure's stability wasn't tested in HSE06.", "The remaining notes are on the crystal's structure and ground state.", "In our tests on oxides of divalent Mn or Ni, the gap in r²SCAN with a U was mostly too narrow, by up to 1.8 eV.", "r²SCAN+U can choose the wrong magnetic order, or give one to a crystal that really has none."], "caution": "The crystal's structure or ground state is in some doubt; see the notes after the results.", "structure": {"cell": {"a": 4.793, "b": 7.142, "c": 8.793, "alpha": 102.13, "beta": 90.19, "gamma": 94.42}, "sites": [["Ni", "1a", 0, 0, 0], ["Ni", "2i", 0.0082, 0.0132, 0.6671], ["V", "2i", 0.1176, 0.5828, 0.7632], ["V", "2i", 0.4527, 0.7151, 0.107], ["V", "2i", 0.4545, 0.7145, 0.4688], ["O", "2i", 0.1109, 0.8236, 0.8013], ["O", "2i", 0.1699, 0.8476, 0.1402], ["O", "2i", 0.1691, 0.8458, 0.4807], ["O", "2i", 0.2079, 0.5252, 0.2541], ["O", "2i", 0.2948, 0.5237, 0.5852], ["O", "2i", 0.2946, 0.526, 0.9225], ["O", "2i", 0.3442, 0.1662, 0.3914], ["O", "2i", 0.3458, 0.1648, 0.9912], ["O", "2i", 0.3655, 0.2114, 0.7002]], "relaxed_in": "r²SCAN+U (U = 2.4 eV on Ni and 1 eV on V)", "starting_structure": "a measured one from the Crystallography Open Database"}, "values": {"electronic_permittivity": 5.03, "refractive_index": 2.24, "principal_refractive_indices": [2.15, 2.247, 2.326], "birefringence": 0.176, "reflectance_below_the_gap": 0.147, "electronic_polarisability_Å3_per_formula_unit": 13.4, "electronic_permittivity_tensor": [[5.36, -0.17, -0.09], [-0.17, 4.71, -0.11], [-0.09, -0.11, 5.01]], "born_charges_e": [{"site": "Ni1", "mean": 2.52, "tensor": [[2.57, -0.22, 0.36], [-0.18, 2.74, 0.37], [-0.38, -0.31, 2.26]]}, {"site": "Ni2", "mean": 2.55, "tensor": [[2.89, -0.05, -0.22], [-0.18, 2.74, 0], [0.15, 0.38, 2.01]]}, {"site": "V1", "mean": 4.7, "tensor": [[4.96, -0.34, -0.06], [0.74, 4.21, -0.21], [0.16, -0.3, 4.91]]}, {"site": "V2", "mean": 5.17, "tensor": [[5.59, 0.21, -0.74], [-0.67, 3.92, -0.4], [0.79, 0.59, 6.0]]}, {"site": "V3", "mean": 5.01, "tensor": [[5.5, -0.23, 0.59], [-0.32, 4.33, -0.34], [-1.14, -1.17, 5.2]]}, {"site": "O1", "mean": -1.91, "tensor": [[-0.88, 0.79, 0.1], [0.44, -3.5, -0.46], [0.11, -0.3, -1.34]]}, {"site": "O2", "mean": -2.0, "tensor": [[-2.93, 1.26, 0.36], [1.29, -1.68, -0.23], [0.29, -0.26, -1.4]]}, {"site": "O3", "mean": -1.97, "tensor": [[-2.97, 1.3, 0.25], [1.28, -1.84, 0.05], [0.33, -0.12, -1.09]]}, {"site": "O4", "mean": -2.2, "tensor": [[-3.39, -1.64, -0.32], [-1.87, -1.86, -0.09], [-0.36, -0.09, -1.35]]}, {"site": "O5", "mean": -2.5, "tensor": [[-2.18, 0.43, 1.7], [0.1, -2.08, 0.56], [1.8, 0.69, -3.25]]}, {"site": "O6", "mean": -2.53, "tensor": [[-2.15, 1.03, -1.41], [0.83, -1.78, 0.12], [-1.63, -0.02, -3.68]]}, {"site": "O7", "mean": -1.53, "tensor": [[-1.92, -0.74, -1.21], [-0.44, -0.99, -0.29], [-0.87, -0.49, -1.67]]}, {"site": "O8", "mean": -1.62, "tensor": [[-2.03, -1.31, 0.85], [-0.81, -1.44, 0.48], [0.71, 0.74, -1.4]]}, {"site": "O9", "mean": -2.42, "tensor": [[-1.79, -0.61, -0.06], [-0.31, -1.41, 0.63], [-0.15, 0.5, -4.07]]}]}, "ground_state": {"method": "r²SCAN+U", "program": "dft", "energy_above_hull_meV_per_atom": 0, "magnetic_order": "ferromagnetic", "kind_of_order_is_decided_in_this_method": false}, "notes_on_the_results": {"notes": ["The remaining notes are on the crystal's structure and ground state.", "The magnetic order is undecided, since the lowest states are too close to rank with confidence.", "The gap depends on the order: in r²SCAN+U and on the same k-points, another state, with opposed spins and no net moment, has a gap that is 0.09 eV wider."]}, "run_times": {"this_property": ["HSE06 single point (27 atoms, 16 k-points, spin-polarised): 12 min on 16 vCPUs (Intel Xeon).", "HSE06 DFPT permittivity and Born charges with their ground state (27 atoms, 16 k-points, spin-polarised): 22 min on 16 vCPUs (AMD EPYC).", "Together these used 9.0 vCPU-hours."]}}